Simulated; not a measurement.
{"formula": "Cd3BeS4", "space_group": "P-43m", "property": "point defect", "of": {"defect": "In on Cd's site"}, "method": {"name": "r²SCAN supercell at one k-point, searched from several starting structures in PBEsol, corrected for its size, and set against HSE06's band edges", "program": "VASP 6.6.1, with our DFT code for the band edges and the permittivity, and pydefect 0.10.1 for the correction"}, "notes": ["Charges from +1 to −1 were calculated, in a supercell of 48 atoms whose images lie 9.7 Å apart. There, at one mean-value k-point, away from Γ, VASP relaxed nine defect structures with PBEsol, and then, with r²SCAN, the best at each charge that the defect held. A relaxation stops, often at its first step in the second functional, once it is predicted to gain under 4 meV more in the first or 8 meV in the second, and that gain is counted. One that runs out of steps may have up to 50 meV left. The size correction (after Kumagai and Oba) uses a static permittivity of 9.0.", "The remaining notes are on the crystal's structure and ground state.", "The gap in r²SCAN is typically 20 to 30% too narrow, by our tests."], "caution": "Some of these results are doubtful; see the notes after them.", "structure": {"cell": {"a": 5.616}, "sites": [["Cd", "3c", 0, 0.5, 0.5], ["Be", "1a", 0, 0, 0], ["S", "4e", 0.2216, 0.2216, 0.2216]], "relaxed_in": "r²SCAN", "starting_structure": "a calculated one from the Alexandria database"}, "values": {"host_band_gap_eV": 2.76, "stable_charges": [1, 0], "further_charges_may_be_stable": true, "transition_levels": [{"charges": "+1/0", "above_valence_band_eV": null, "below_conduction_band_eV": null}], "formation_energy_with_fermi_level_at_valence_band_top_eV": {"+1": -1.81, "0": null, "-1": 3.78}, "formation_energy_with_fermi_level_in_mid_gap_eV": -0.43, "growth_for_these_energies": {"favours_the_defect": "most", "chemical_potentials_from_elements_at_0_K_eV": {"In": 0.0, "Cd": -0.21}, "in_equilibrium_with": ["the phases into which the crystal would decompose, in its place", "solid CdS from the Materials Project", "solid InS from the Materials Project"]}, "unpaired_electrons": {"+1": 0, "0": 1}}, "ground_state": {"method": "r²SCAN", "program": "our DFT code", "energy_above_hull_meV_per_atom": 51, "magnetic_order": "none"}, "notes_on_the_results": {"notes": ["Aligned by the mean electrostatic potential, HSE06's valence-band top lies 0.42 eV below r²SCAN's, and its conduction-band bottom 0.16 eV above r²SCAN's, whose gap is 2.18 eV with the supercell's settings. Unless it is said below, a deep level stays put while those edges move, so its depth changes by that edge's shift.", "It isn't known whether the defect can turn negative.", "At a charge of +1, it has 4 S at 2.49 Å, where Cd had 4 S at 2.54 Å. At a charge of 0 the defect has the localised electron. 37% of its orbital is on one In, with 45% in all on four S nearby. The In's 4 bonds to S, of 2.49 Å, lengthen by 0.14 Å. The In moves 0.27 Å relative to those neighbours.", "At a charge of −1 it or the atoms near it can rearrange, but the best such structure that was found misses being stable by 0.24 eV where it comes nearest: it has 4 S at 2.70 to 2.81 Å and 1 Cd at 3.28 Å, where Cd had 4 S at 2.54 Å, and lies 0.8 Å off the site.", "These energies put the crystal 51 meV per atom above its competing phases of other formulas, so it is taken as level with them, which narrows the chemical potentials' range or fixes them.", "The following capture's numbers are only for information, and aren't settled, since the energy of one of its two charges isn't. At a charge of 0 the defect can capture a hole from the valence-band top, which frees 2.60 eV. The atoms then move, by 5.2 amu^½ Å in mass-weighted distance, and give 0.85 eV to phonons, so the emission peaks at 1.75 eV. Of that relaxation, 0.13 eV is the correction for the cell's size, mostly for the ions' polarisation beyond it. The motion and its forces are only those within the cell. By the forces that set off that motion, the phonons' mean energy is 31 meV, and so the Huang–Rhys factor is 27. That makes the band 0.38 eV wide at half its height in the cold, and 0.52 eV at 300 K. The two states' parabolas cross 0.90 eV up, which is the classical barrier to capture without light. Any error in HSE06's gap passes into these energies.", "At a charge of 0 the electron is loosely trapped. In our tests such ones came out up to 1.1 eV deeper than in HSE06, so that charge's energy and levels aren't settled.", "These numbers aren't settled, and are only for information. With the Fermi level at the valence-band top, the formation energy came out at 0.79 eV at a charge of 0. A localised carrier's energy is from an orbital of the distorted cell without it, and moves with its band edge from r²SCAN to HSE06. Counted from the valence-band top, the runs put the level (+1/0) at 2.60 eV.", "With the Fermi level less than 1.81 eV above the valence-band top its energy is below zero, so it would form until it had pushed the Fermi level back. No growth is in equilibrium with so unstable a crystal. Its own atoms' chemical potentials are on average 0.05 eV higher than those that are used, and one element's may be many times that, which would shift the formation energies, but not the levels.", "Only the nearest neighbours are listed, so longer bonds may be left out. HSE06 often makes so wide a gap too narrow, by a few tenths of an eV or, in the widest, by over 2 eV, so levels may lie further from one edge or both than is given, and one just inside the true gap may be missed. The edges' error also passes into the formation energies of charged states, and of those with a shallow or localised carrier."], "on_the_method": {"known_error": "Twenty donors' levels were 0.15 eV from measured ones on average, but the seven deeper than 0.1 eV were 0.4 off and the worst 1.4; formation energies were 0.5 eV off for Schottky and Frenkel pairs, nearly all in halides, and a like calculation of neutral oxygen vacancies was 0.8 eV off."}}, "run_times": {"this_property": ["Our DFT code, r²SCAN single point (8 atoms, 54 k-points): 6 s on 4 vCPUs (AMD EPYC).", "Our DFT code, HSE06 single point with band energies (8 atoms, 54 k-points, bands at 2 k-points): 23 s on 16 vCPUs (AMD EPYC).", "Our DFT code, r²SCAN single point with band energies (8 atoms, 5×5×5 k-mesh, bands at 4 k-points): 6 s on 4 vCPUs (AMD EPYC).", "Our DFT code, r²SCAN DFPT Γ-point phonons, permittivity and Born charges with their ground state (8 atoms, 5×5×5 k-mesh, further k-points of its own for the field's response): 24 s on 16 vCPUs (AMD EPYC).", "pydefect, finite-size charge corrections, 12 runs: 2 to 3 s each on 4 vCPUs (AMD EPYC), summing to 27 s.", "Its runs, timed or not, include those on the perfect crystal, and any on an element, but not those behind its hull of competing phases."]}}